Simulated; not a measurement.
{"formula": "Cu3Ga4", "space_group": "C2/m", "property": "plasma frequency and Fermi velocity", "method": {"name": "r²SCAN", "program": "Our DFT code and BoltzTraP2 26.3.1", "known_error": "In our tests on 28 metals, its plasma frequencies missed the measured ones by 13% in the median and were mostly too high, most of all in the magnets Fe and FeSn, at 1.7 and 2.6 times the measured."}, "notes": ["BoltzTraP2 interpolated the bands from 1569 irreducible k-points. The sums over the Fermi surface are at 300 K, without spin–orbit coupling. The plasma frequency is Drude's, unscreened. All electrons are taken to have one mean free path λ, which isn't calculated. Correlations that make electrons heavier are left out."], "values": {"plasma_frequency_eV": 7.43, "rms_fermi_velocity_1e5_m_per_s": 9.73, "resistivity_times_mean_free_path_1e-16_ohm_m2": 9.34, "lowest_plasma_frequency_eV": 6.3, "highest_plasma_frequency_eV": 8.06, "resistivity_times_mean_free_path_along_best_axis_1e-16_ohm_m2": 8.28, "resistivity_times_mean_free_path_along_worst_axis_1e-16_ohm_m2": 11.7}, "structure": {"cell": {"a": 11.749, "b": 3.856, "c": 4.887, "beta": 108.71}, "sites": [["Cu", "2a", 0, 0, 0], ["Cu", "4i", 0.2106, 0, 0.3306], ["Ga", "4i", 0.1714, 0, 0.8051], ["Ga", "4i", 0.4331, 0, 0.6606]], "relaxed_in": "r²SCAN", "starting_structure": "a calculated one from the Alexandria database"}, "ground_state": {"method": "r²SCAN", "program": "our DFT code", "energy_above_hull_meV_per_atom": 54, "magnetic_order": "none"}, "repeats": [{"of": "a sum over the Fermi surface", "report": ["Fermi surface at 300 K, on the structure that our DFT code relaxed, by BoltzTraP2 on VASP's bands in r²SCAN without spin–orbit coupling.", "The plasma frequency is 8.14 eV along b, 7.90 at 3° from c and 6.41 at 3° from the normal to the bc plane, with a root mean square of 7.52. The root-mean-square velocity is 9.84 × 10⁵ m/s. On its own k-mesh and at 300 K, this sum has 0.34 states per eV and atom at the Fermi level.", "With one mean free path for all electrons, the resistivity times that path is 8.17 × 10⁻¹⁶ Ω m² along b, 8.59 at 5° from the normal to the ab plane and 11.3 at 5° from a, with a harmonic mean of 9.17.", "Each run chooses its own uniform k-mesh, which here has 16,940 points, so part of any difference from another run may be the mesh's."], "run_times": {"this_calculation": ["BoltzTraP2, band interpolation and Boltzmann transport, 3 runs (7 atoms, 5 bands): from 9 s (637 irreducible k-points) to 13 s (1,569 irreducible k-points) on 4 vCPUs (AMD EPYC), summing to 33 s.", "BoltzTraP2, band interpolation and Boltzmann transport (7 atoms, 5 bands, 4,340 irreducible k-points): 48 s on 32 vCPUs (Intel Xeon)."]}}], "notes_on_the_results": {"notes": ["The plasma frequency is 8.06 eV along b, 7.82 at 5° from c and 6.30 at 5° from the normal to the bc plane, with a root mean square of 7.43. On their own k-mesh, these sums have 0.33 states per eV and atom at the Fermi level.", "The resistivity times λ is 8.28 × 10⁻¹⁶ Ω m² along b, 8.68 at 4° from the normal to the ab plane and 11.7 at 4° from a, with a harmonic mean of 9.34."]}, "run_times": {"this_property": ["Our DFT code, r²SCAN single point with band energies, 5 runs (7 atoms, 420 k-points): from 10 s (bands at 216 k-points) to 14 s (bands at 1,569 k-points) on 16 vCPUs (AMD EPYC), summing to 61 s.", "BoltzTraP2, band interpolation and Boltzmann transport, 3 runs (7 atoms, 5 bands): from 9 s (216 irreducible k-points) to 16 s (1,569 irreducible k-points) on 4 vCPUs (AMD EPYC), summing to 34 s.", "Together these used 19 vCPU-minutes."]}}